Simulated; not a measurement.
{"formula": "Zr2ON2", "space_group": "P1", "property": "band gap under pressure", "method": {"name": "r²SCAN, from cells of slightly less and more volume with the shape and atoms relaxed, at 0 K", "program": "dft", "known_error": "In our tests of r²SCAN on nine mostly stiff crystals without moments, the gap's dE/d ln V was on average 1.0 eV from the measured one and its dE/dP 7 meV per GPa, though a soft crystal's error per GPa can be many times that."}, "notes": ["The remaining notes are on the crystal's structure and ground state.", "The gap in r²SCAN is typically 20 to 30% too narrow, by our tests."], "caution": "Some of these results are doubtful; see the notes after them.", "values": {"gap_slope_with_pressure_meV_per_GPa": -3.7, "gap_slope_with_log_volume_eV": 0.79, "least_direct_gap_slope_with_log_volume_eV": 0.11, "hydrostatic_bulk_modulus_GPa": 212}, "structure": {"cell": {"a": 8.761, "b": 8.791, "c": 8.792, "alpha": 109.59, "beta": 109.48, "gamma": 109.22}, "sites": [["Zr", "1a", 0, 0, 0], ["Zr", "1a", 0.0064, 0.5044, 0.5027], ["Zr", "1a", 0.0368, 0.2854, 0.8138], ["Zr", "1a", 0.2151, 0.2425, 0.535], ["Zr", "1a", 0.2419, 0.0328, 0.7836], ["Zr", "1a", 0.2593, 0.5441, 0.2823], ["Zr", "1a", 0.2909, 0.8202, 0.0354], ["Zr", "1a", 0.4684, 0.7853, 0.7483], ["Zr", "1a", 0.4953, 0.5599, 0.0691], ["Zr", "1a", 0.5051, 0.0651, 0.5665], ["Zr", "1a", 0.5304, 0.2753, 0.3072], ["Zr", "1a", 0.7154, 0.7514, 0.5435], ["Zr", "1a", 0.7502, 0.5302, 0.7932], ["Zr", "1a", 0.7606, 0.0516, 0.2936], ["Zr", "1a", 0.7913, 0.3319, 0.0431], ["Zr", "1a", 0.9702, 0.7902, 0.256], ["O", "1a", 0.0163, 0.2624, 0.0598], ["O", "1a", 0.0237, 0.7594, 0.0213], ["O", "1a", 0.2686, 0.4997, 0.5251], ["O", "1a", 0.4834, 0.3163, 0.5491], ["O", "1a", 0.5272, 0.7966, 0.0163], ["O", "1a", 0.5295, 0.0645, 0.8353], ["O", "1a", 0.7661, 0.8088, 0.3312], ["O", "1a", 0.7989, 0.5439, 0.5606], ["N", "1a", 0.027, 0.5778, 0.2982], ["N", "1a", 0.2115, 0.7601, 0.7532], ["N", "1a", 0.2248, 0.9924, 0.5147], ["N", "1a", 0.239, 0.5702, 0.0483], ["N", "1a", 0.28, 0.0764, 0.0576], ["N", "1a", 0.3011, 0.307, 0.821], ["N", "1a", 0.4841, 0.4934, 0.276], ["N", "1a", 0.4897, 0.8053, 0.5173], ["N", "1a", 0.5153, 0.0235, 0.3209], ["N", "1a", 0.7125, 0.5295, 0.0155], ["N", "1a", 0.7174, 0.7687, 0.7971], ["N", "1a", 0.7352, 0.2592, 0.2359], ["N", "1a", 0.7827, 0.2953, 0.7754], ["N", "1a", 0.9771, 0.0006, 0.7359], ["N", "1a", 0.9836, 0.2763, 0.5563], ["N", "1a", 0.9903, 0.0437, 0.25]], "relaxed_in": "r²SCAN", "starting_structure": "a calculated one from the Materials Project"}, "ground_state": {"method": "r²SCAN", "program": "dft", "energy_above_hull_meV_per_atom": 0, "band_gap_eV": 2.06, "magnetic_order": "none"}, "notes_on_the_results": {"notes": ["With 2% less and more volume (steps of 0.02 in ln V), and the shape and atoms relaxed, the pressure changes by +4.43 and −4.05 GPa, which is a bulk modulus of 212 GPa. Each 1% of volume changes a by 0.34%, b by 0.34% and c by 0.34%, and the angles too.", "The r²SCAN gap changes by −16 meV when squeezed and by +16 meV when stretched, so dE/d ln V is 0.79 eV and dE/dP is −3.7 meV per GPa.", "The least direct gap changes by −2 meV when squeezed and by +2 meV when stretched, so its dE/d ln V is 0.11 eV and its dE/dP is −0.5 meV per GPa.", "A slope of under 1 eV in the volume is within the method's error, so even its sign is unsure."]}, "run_times": {"this_property": ["r²SCAN relaxation in a fixed cell, 9 runs (40 atoms, 96 k-points): from 90 s to 4.6 min (both of those: 5 steps) on 16 vCPUs, summing to 27 min.", "r²SCAN single point with band energies, 3 runs (40 atoms, 3×3×3 k-mesh, bands at 53 k-points): 23 to 73 s each on 16 vCPUs, summing to 2.2 min.", "Together these used 7.7 vCPU-hours."]}}